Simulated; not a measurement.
{"formula": "ScZrMo2C3", "space_group": "Cm", "property": "electric field gradients and quadrupole couplings", "method": {"name": "r²SCAN", "program": "dft", "known_error": "In our tests on 74 crystals, 83 quadrupole couplings of various elements lay typically 10% from the measured ones, and within 25% four times in five, though small ones can be far off."}, "notes": ["The gradients are for atoms at rest. Vzz is the tensor's principal value of largest size. A coupling is the size of eQVzz/h, for the isotope's tabulated quadrupole moment Q (Stone, IAEA, INDC(NDS)-0833, 2021). A site's number counts its element's sites in the structure's order."], "caution": "Some of these results are doubtful; see the notes after them.", "structure": {"cell": {"a": 11.203, "b": 3.243, "c": 5.451, "beta": 112.07}, "sites": [["Sc", "2a", 0, 0, 0], ["Zr", "2a", 0.2425, 0, 0.6182], ["Mo", "2a", 0.4752, 0, 0.4498], ["Mo", "2a", 0.7621, 0, 0.155], ["C", "2a", 0.3528, 0, 0.0514], ["C", "2a", 0.6201, 0, 0.3054], ["C", "2a", 0.8873, 0, 0.5618]], "relaxed_in": "r²SCAN", "starting_structure": "a calculated one from the Open Quantum Materials Database"}, "values": {"sites": {"Sc": {"Vzz_1e21_V_per_m2": -2.88, "asymmetry": 0.51, "Vzz_axis": "at 13° to its shortest bond (to C)", "isotope": "45Sc", "quadrupole_coupling_size_MHz": 15.3, "highest_NQR_line_MHz": 3.2}, "Zr": {"Vzz_1e21_V_per_m2": -7.37, "asymmetry": 0.82, "isotope": "91Zr", "quadrupole_coupling_size_MHz": 31.4, "highest_NQR_line_MHz": 8.54}, "Mo1": {"Vzz_1e21_V_per_m2": -12.0, "asymmetry": 0.27, "isotope": "95Mo", "quadrupole_coupling_size_MHz": 6.39, "highest_NQR_line_MHz": 1.89}, "Mo2": {"Vzz_1e21_V_per_m2": -11.0, "asymmetry": 0.33, "isotope": "95Mo", "quadrupole_coupling_size_MHz": 5.87, "highest_NQR_line_MHz": 1.72}, "C1": {"Vzz_1e21_V_per_m2": 1.11, "asymmetry": 0.34}, "C2": {"Vzz_1e21_V_per_m2": -1.7, "asymmetry": 0.86}, "C3": {"Vzz_1e21_V_per_m2": 1.07, "asymmetry": 0.12}}}, "ground_state": {"method": "r²SCAN", "program": "dft", "energy_above_hull_meV_per_atom": 67, "magnetic_order": "none"}, "notes_on_the_results": {"notes": ["At Zr, Mo1, Mo2, C1, C2 and C3, a coarser mesh of k-points may change the gradient by up to a quarter, or by 0.04 × 10²¹ V/m² where it is small.", "Where the asymmetry is near 1, Vzz's sign and axis say little."]}, "run_times": {"this_property": ["r²SCAN single point with electric field gradients, 2 runs (7 atoms): 17 s (2,160 k-points) and 36 s (4,704 k-points) on 16 vCPUs (AMD EPYC)."]}}